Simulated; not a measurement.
{"formula": "GaBi", "space_group": "Fm-3m", "property": "band gap", "method": {"name": "HSE06, without phonons or spin–orbit coupling", "program": "dft", "known_error": "In our tests HSE06 closed several narrow gaps, of up to 0.3 eV, and an optical one of 0.75 eV. A zero can also be false where the real crystal has a lower symmetry."}, "caution": "The crystal's structure or ground state is in some doubt; see the notes after the results.", "structure": {"cell": {"a": 5.898}, "sites": [["Ga", "4a", 0, 0, 0], ["Bi", "4b", 0.5, 0.5, 0.5]], "relaxed_in": "r²SCAN+rVV10", "starting_structure": "a calculated one from the Alexandria database"}, "values": {"band_gap_eV": 0.0, "band_gap_with_spin_orbit_eV": null}, "ground_state": {"method": "r²SCAN+rVV10", "program": "dft", "energy_above_hull_meV_per_atom": 135, "band_gap_eV": 0.0, "band_gap_with_spin_orbit_eV": 0.0, "magnetic_order": "none"}, "notes_on_the_results": {"notes": ["HSE06 with spin–orbit coupling wasn't run, since so plain a metal would have no gap with it either.", "The remaining notes are on the crystal's structure and ground state.", "Another structure of this formula, one from the Materials Project in space group F-43m, lies 131 meV per atom below the crystal.", "Spin–orbit coupling takes the ground state's density of states at the Fermi level from 0.53 to 0.42 per eV per atom."]}, "run_times": {"this_property": ["HSE06 single point with band energies (2 atoms, 7×7×7 k-mesh, bands at 4 k-points): 10 s on 16 vCPUs (Intel Xeon)."]}}